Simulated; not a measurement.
{"formula": "Zr4CoSn", "space_group": "P4/mcc", "property": "relaxed structure and formation energy", "method": {"name": "r²SCAN", "program": "dft", "known_error": "On magnetic metals in our tests, it missed measured formation enthalpies by 0.08 eV per atom and volumes by 2% on average. Its competing phases and elements may have used any of our builds. Put on one zero, their energies agreed within 0.13 meV per atom in nine of ten, but about one magnetic run in fifty ended in another state."}, "notes": ["A learned potential took the relaxation's first steps, and DFT finished it. No distortion of lower symmetry was looked for, except any that an order of spins or orbitals brings, so the crystal may be unstable against one.", "The values with spin–orbit coupling rest on a further run, with no atom moved and the spins started along c. All the others leave it out.", "The hull is built from a list of measured and predicted phases of these elements, in the same method. Most of those were relaxed by a learned potential and then loosely by DFT, which in a few left the potential's cell as it was.", "In our tests the cohesive energies of 22 transition metals missed by 0.4 eV per atom on average, and a compound carries its elements' errors in proportion.", "The states at the Fermi level are averaged over about 0.1 eV.", "The formation energy is relative to ω-Zr (lower in r²SCAN than its usual form), ferromagnetic fcc Co (lower in r²SCAN than its usual form) and grey Sn.", "Our list of phases has no other structure of this formula, so none was compared.", "r²SCAN puts the magnetic metals Cr, Fe and Co too low in energy beside many of their compounds, so one that has been made can seem unstable, most of all where that element is among its competing phases. In our tests, the formation energies of CoSb, Co₂P, Zr₂Co, HfCo₂, FeGe, FeSi and Cr₃Si lay about 0.1 to 0.2 eV per atom above measured ones, but those of Pt's alloys with Cr or Fe (CrPt₃, FePt, FePt₃ and Fe₃Pt) lay about as far below. r²SCAN puts grey tin, the reference for Sn, about 0.1 eV per atom too far below white tin, the metal (against the real difference in Mehl et al., arXiv:2010.07168). So a metal's formation energy can be about 0.1 eV too high for each Sn atom, as our fit to measured intermetallics also finds, with a wide scatter. That changes its energy above the hull only where elemental Sn is a competing phase."], "caution": "Some of these results are doubtful; see the notes after them.", "structure": {"cell": {"a": 6.661, "c": 5.645}, "sites": [["Zr", "8m", 0.1398, 0.3169, 0], ["Co", "2a", 0, 0, 0.25], ["Sn", "2c", 0.5, 0.5, 0.25]], "relaxed_in": "r²SCAN", "before_relaxation": {"source": "a calculated one from the Alexandria database", "space_group": "P4/mcc", "cell": {"a": 6.686, "c": 5.638}, "sites": [["Zr", "8m", 0.1391, 0.3182, 0], ["Co", "2a", 0, 0, 0.25], ["Sn", "2c", 0.5, 0.5, 0.25]]}}, "values": {"formation_energy_eV_per_atom": -0.299, "energy_above_hull_meV_per_atom": 88, "cohesive_energy_eV_per_atom": 5.42, "band_gap_eV": 0.0, "states_at_fermi_level_per_eV_per_atom": 0.87, "unenhanced_sommerfeld_coefficient_mJ_per_K2_per_mol_of_atoms": 2.05, "density_g_per_cm3": 7.19, "volume_Å3_per_atom": 20.87, "magnetic_order": "antiferromagnetic", "kind_of_order_is_decided_in_this_method": false, "net_moment_μB_per_formula_unit": 0.0, "formation_energy_with_spin_orbit_eV_per_atom": -0.301, "band_gap_with_spin_orbit_eV": 0.0, "states_at_fermi_level_with_spin_orbit_per_eV_per_atom": 0.88, "dimensions_of_bonding": 3, "is_polar": false, "nearest_neighbours_Å": {"Zr–Co": 2.7, "Sn–Sn": 2.82}, "neighbours": {"Zr": "2 Co at 2.70 Å (63° apart), 2 Sn at 3.04 Å and 11 Zr at 3.07 to 3.81 Å", "Co": "8 Zr at 2.70 Å and 2 Co at 2.82 Å", "Sn": "2 Sn at 2.82 Å and 8 Zr at 3.04 Å"}, "lowest_mixture_of_other_formulas": [{"formula": "Zr6CoSn2", "space_group": "P-62m", "share_of_atoms": 0.75, "formation_energy_eV_per_atom": -0.446, "structure_is_from": "the Materials Project"}, {"formula": "ZrCo", "space_group": "Pm-3m", "share_of_atoms": 0.167, "formation_energy_eV_per_atom": -0.318, "structure_is_from": "the Materials Project"}, {"formula": "Zr", "share_of_atoms": 0.083}], "energy_above_that_mixture_meV_per_atom": 88}, "notes_on_the_results": {"notes": ["The magnetic order is undecided, since the lowest states are too close to rank with confidence. DFT often gives a metal weak moments that the real one lacks, so this one's may not be real."]}, "run_times": {"relaxation_and_ground_state": ["The learned potential PET-OMat, first guess at the structure, which DFT may not use (12 atoms): 11 s on 4 vCPUs (AMD EPYC).", "r²SCAN single point, 9 runs (12 atoms): from 16 s (180 k-points, light settings) to 87 s (180 k-points, spin-polarised, light settings) on 4 vCPUs (Intel Xeon), summing to 4.7 min.", "r²SCAN single point, 10 runs (24 atoms, spin-polarised): from 12 s (90 k-points, light settings) to 93 s (192 k-points) on 16 vCPUs, summing to 7.7 min.", "r²SCAN relaxation, 5 runs: from 9 s (12 atoms, 384 k-points, 4 steps) to 1.9 min (24 atoms, 192 k-points, spin-polarised, 6 steps) on 16 vCPUs, summing to 5.1 min.", "r²SCAN single point with band energies (24 atoms, 192 k-points, bands at 81 k-points, spin-polarised): 74 s on 16 vCPUs (AMD EPYC).", "r²SCAN single point with density of states (24 atoms, 45 k-points, 360-point k-mesh for the density of states, spin-polarised): 28 s on 16 vCPUs (AMD EPYC).", "r²SCAN+SOC single point with density of states (24 atoms, 45 k-points, 360-point k-mesh for the density of states): 3.2 min on 16 vCPUs (AMD EPYC).", "Together these used 5.0 vCPU-hours."]}}